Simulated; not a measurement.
{"formula": "SrSi(BO3)2", "space_group": "R-3", "property": "relaxed structure and formation energy", "method": {"name": "r²SCAN", "program": "dft", "known_error": "On oxides and halides in our tests, it missed measured formation enthalpies by 0.07 eV per atom and volumes by 1% on average. Its competing phases and elements may have used any of our builds. Put on one zero, their energies agreed within 0.13 meV per atom in nine of ten, but about one magnetic run in fifty ended in another state."}, "notes": ["A learned potential took the relaxation's first steps, and DFT finished it. No distortion of lower symmetry was looked for, except any that an order of spins or orbitals brings, so the crystal may be unstable against one.", "The hull is built from a list of measured and predicted phases of these elements, in the same method. Most of those were relaxed by a learned potential and then loosely by DFT, which in a few left the potential's cell as it was.", "Our list of phases has no other structure of this formula, so none was compared.", "The gap in r²SCAN is typically 20 to 30% too narrow, by our tests."], "values": {"formation_energy_eV_per_atom": -2.894, "energy_above_hull_meV_per_atom": 85, "cohesive_energy_eV_per_atom": 6.48, "band_gap_eV": 6.38, "gap_is_direct": false, "least_direct_gap_eV": 6.59, "density_g_per_cm3": 3.81, "volume_Å3_per_atom": 10.18, "magnetic_order": "none", "dimensions_of_bonding": 3, "is_polar": false, "nearest_neighbours_Å": {"B–O": 1.37, "Si–O": 1.79, "Sr–O": 2.54}, "neighbours": {"Sr": "6 O at 2.54 Å [SrO₆ octahedron, angles 83 to 97°; 6 more O at 3.19 Å]", "Si": "6 O at 1.79 Å [SiO₆ octahedron]", "B": "3 O at 1.37 Å", "O": "1 B at 1.37 Å, 1 Si at 1.79 Å (B–O–Si 130°) and 1 Sr at 2.54 Å"}, "shortest_distances_of_other_pairs_Å": {"Sr–Si": 3.81}, "lowest_mixture_of_other_formulas": [{"formula": "Sr3Si2B6O16", "space_group": "P-1", "share_of_atoms": 0.675, "formation_energy_eV_per_atom": -2.97, "structure_is_by_analogy": true}, {"formula": "SrSi2B2O8", "space_group": "Pnma", "share_of_atoms": 0.325, "formation_energy_eV_per_atom": -3.0, "structure_is_from": "the Materials Project"}], "energy_above_that_mixture_meV_per_atom": 85}, "structure": {"cell": {"a": 4.688, "c": 16.048}, "sites": [["Sr", "3a", 0, 0, 0], ["Si", "3b", 0, 0, 0.5], ["B", "6c", 0, 0, 0.2268], ["O", "18f", 0.01, 0.4205, 0.8984]], "relaxed_in": "r²SCAN", "before_relaxation": {"source": "a calculated one from the Open Quantum Materials Database", "space_group": "R-3", "cell": {"a": 4.696, "c": 15.879}, "sites": [["Sr", "3a", 0, 0, 0], ["Si", "3b", 0, 0, 0.5], ["B", "6c", 0, 0, 0.2275], ["O", "18f", 0.0101, 0.4189, 0.8993]]}}, "notes_on_the_results": {"notes": ["Through its 6 O, Sr shares corners with 6 Si and 6 B. Through its 6 O, Si shares corners with 6 Sr and 6 B. Through its 3 O, B shares corners with 3 Sr and 3 Si.", "The formation energy is relative to fcc Sr (ferromagnetic in r²SCAN, unlike the real metal; the moments lower that metal by about 8 meV per Sr atom), diamond Si, α-rhombohedral B and O₂ molecules.", "No moments survive from a start with parallel spins.", "The band gap is indirect, from a point near k = (0.49, −0.45, 0.16) to the zone-boundary point k = (0, 0, 1.5). The least direct gap lies at the zone-boundary point k = (0, 0, 1.5). Here k is in the reciprocal axes of the conventional cell."]}, "run_times": {"relaxation_and_ground_state": ["The learned potential PET-MAD, first guess at the structure, which DFT may not use (10 atoms): 9 s on 4 vCPUs (AMD EPYC).", "r²SCAN single point, 2 runs (10 atoms): 8 s (100 k-points, spin-polarised) and 9 s (432 k-points) on 4 vCPUs (AMD EPYC).", "r²SCAN relaxation (10 atoms, 100 k-points, 6 steps): 9 s on 4 vCPUs (AMD EPYC).", "r²SCAN single point with band energies, 3 runs (10 atoms, 100 k-points): from 9 s (bands at 52 k-points) to 13 s (bands at 140 k-points) on 4 vCPUs (AMD EPYC), summing to 31 s.", "Together these used 4.4 vCPU-minutes."]}}